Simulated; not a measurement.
{"formula": "SrI2", "space_group": "Pbca", "property": "electric field gradients and quadrupole couplings", "method": {"name": "r²SCAN+rVV10", "program": "dft", "known_error": "In our tests on 74 crystals, 83 quadrupole couplings of various elements lay typically 10% from the measured ones, and within 25% four times in five, though small ones can be far off."}, "notes": ["The gradients are for atoms at rest. Vzz is the tensor's principal value of largest size. A coupling is the size of eQVzz/h, for the isotope's tabulated quadrupole moment Q (Stone, IAEA, INDC(NDS)-0833, 2021). A site's number counts its element's sites in the structure's order.", "Spin–orbit coupling is left out, which can move the gradients at and beside I. In our tests it moved some heavy elements' by next to nothing, and Bi's in Bi₂Se₃ by over half.", "The remaining notes are on the crystal's structure and ground state.", "The gap of a halide in r²SCAN+rVV10 is typically 25 to 35% too narrow, by our tests.", "With spin–orbit coupling a gap in r²SCAN+rVV10 is usually too narrow, so it needn't be nearer the real one than the gap without."], "caution": "The crystal's structure or ground state is in some doubt; see the notes after the results.", "values": {"sites": {"Sr": {"Vzz_1e21_V_per_m2": -1.39, "asymmetry": 0.75, "isotope": "87Sr", "quadrupole_coupling_size_MHz": 10.3, "highest_NQR_line_MHz": 1.63}, "I1": {"Vzz_1e21_V_per_m2": 7.0, "asymmetry": 0.43, "Vzz_axis": "at 27° to its shortest bond (to Sr)", "isotope": "127I", "quadrupole_coupling_size_MHz": 116, "highest_NQR_line_MHz": 33.8}, "I2": {"Vzz_1e21_V_per_m2": -13.0, "asymmetry": 0.32, "Vzz_axis": "at 80° to its shortest bond (to Sr)", "isotope": "127I", "quadrupole_coupling_size_MHz": 217, "highest_NQR_line_MHz": 63.8}}}, "structure": {"cell": {"a": 7.89, "b": 15.143, "c": 8.273}, "sites": [["Sr", "8c", 0.222, 0.109, 0.0521], ["I", "8c", 0.0069, 0.0365, 0.7298], ["I", "8c", 0.168, 0.7008, 0.3962]], "relaxed_in": "r²SCAN+rVV10", "starting_structure": "a measured one from the Crystallography Open Database"}, "measured": ["The measured quadrupole coupling of its I atoms is 214 MHz, for ¹²⁷I, the larger of two sites, by nuclear magnetic resonance, on a powder (quoted by Faucher, thesis, 2016)."], "ground_state": {"method": "r²SCAN+rVV10", "program": "dft", "energy_above_hull_meV_per_atom": 0, "magnetic_order": "none"}, "notes_on_the_results": {"notes": ["By Löwdin's projections, I1's p orbital along the axis of Vzz holds 1.77 electrons, and the two across it 1.80 each on average; I2's p orbital along the axis of Vzz holds 1.86 electrons, and the two across it 1.77 each on average. These counts move charge from anions to cations, so they compare only between sites with like neighbours, and to about 0.03 electron. In our tests an imbalance of under 0.2 electron followed the gradient poorly.", "The remaining notes are on the crystal's structure and ground state.", "The ground state's band edges weren't searched for again with spin–orbit coupling, so its gap with that may be too wide."]}, "run_times": {"this_property": ["r²SCAN+rVV10 single point with electric field gradients (24 atoms, 48 k-points): 33 s on 16 vCPUs (AMD EPYC).", "r²SCAN+rVV10 single point (24 atoms, 48 k-points): 37 s on 16 vCPUs (AMD EPYC).", "Together these used 19 vCPU-minutes."]}}